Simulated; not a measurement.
{"formula": "C32H28F6N8O4Zn", "space_group": "P-1", "property": "refractive index and optical absorption", "method": {"name": "r²SCAN+rVV10 by independent particles, moved to HSE06's gap, without excitons, local fields, phonons or spin–orbit coupling", "program": "dft", "known_error": "In our tests on 54 crystals with direct gaps over 1.2 eV, it missed the refractive index measured below the gap by 3% on average, while Abbe numbers were about a quarter too high, and absorption near the edge was often only half the measured."}, "notes": ["Local fields would lower the index and the absorption most for light polarised perpendicular to its chains.", "Coordinates of k are in the reciprocal axes of the conventional cell.", "The remaining notes are on the crystal's structure and ground state.", "The gap in r²SCAN+rVV10 is typically 20 to 30% too narrow, by our tests."], "structure": {"cell": {"a": 8.549, "b": 9.189, "c": 11.257, "alpha": 83.12, "beta": 69.02, "gamma": 68.01}, "sites": [["Zn", "1a", 0, 0, 0], ["C", "2i", 0.0108, 0.3094, 0.3957], ["C", "2i", 0.018, 0.184, 0.2063], ["C", "2i", 0.0958, 0.6302, 0.0623], ["C", "2i", 0.1036, 0.9067, 0.608], ["C", "2i", 0.1063, 0.9844, 0.703], ["C", "2i", 0.1611, 0.5715, 0.5238], ["C", "2i", 0.2204, 0.5133, 0.103], ["C", "2i", 0.2278, 0.5923, 0.3933], ["C", "2i", 0.2574, 0.4424, 0.58], ["C", "2i", 0.2694, 0.7339, 0.0894], ["C", "2i", 0.3583, 0.0917, 0.8795], ["C", "2i", 0.3898, 0.4853, 0.3182], ["C", "2i", 0.4188, 0.3354, 0.5053], ["C", "2i", 0.4676, 0.5081, 0.1774], ["C", "2i", 0.4843, 0.3565, 0.3749], ["C", "2i", 0.4674, 0.9915, 0.2329], ["O", "2i", 0.2606, 0.0107, 0.9149], ["O", "2i", 0.3383, 0.2202, 0.9177], ["N", "2i", 0.0232, 0.8004, 0.6673], ["N", "2i", 0.0306, 0.9262, 0.8184], ["N", "2i", 0.1283, 0.7673, 0.0537], ["N", "2i", 0.3292, 0.5814, 0.12], ["H", "2i", -0.0159, 0.6263, 0.0408], ["H", "2i", 0.0897, 0.3663, 0.3213], ["H", "2i", 0.0926, 0.2423, 0.4532], ["H", "2i", 0.0885, 0.2484, 0.1352], ["H", "2i", 0.1535, 0.914, 0.5058], ["H", "2i", 0.1597, 0.0755, 0.6963], ["H", "2i", 0.1518, 0.6929, 0.35], ["H", "2i", 0.2058, 0.4259, 0.682], ["H", "2i", 0.2498, 0.3889, 0.1131], ["H", "2i", 0.3329, 0.814, 0.0929], ["H", "2i", 0.3913, 0.7288, 0.6836], ["H", "2i", 0.444, 0.6053, 0.8694], ["H", "2i", 0.4936, 0.2346, 0.5482], ["H", "2i", 0.4539, 0.4159, 0.8416], ["F", "2i", 0.3475, 0.9185, 0.2678], ["F", "2i", 0.3829, 0.1398, 0.2031], ["F", "2i", 0.4954, 0.999, 0.662]], "relaxed_in": "r²SCAN+rVV10", "starting_structure": "a measured one from the Crystallography Open Database"}, "values": {"refractive_index_at_long_wavelengths": 1.68, "electronic_permittivity": 2.84, "refractive_index_at_589_nm": 1.71, "refractive_index_at_589_nm_by_polarisation": {"at 4° from a": 1.67, "at 47° from b": 1.72, "at 47° from c": 1.76}, "birefringence_at_long_wavelengths": 0.083, "birefringence_at_589_nm": 0.093, "abbe_number": 32, "onset_of_direct_absorption_at_1_per_μm_eV": 5.27, "onset_above_band_gap_eV": 0.02, "onset_of_direct_absorption_at_10_per_μm_eV": 5.42, "direct_absorption_at_589_nm_per_μm": 0, "efficiency_of_an_ideal_solar_cell_0.5_μm_thick_by_direct_absorption_percent": 0.0}, "ground_state": {"method": "r²SCAN+rVV10", "program": "dft", "energy_above_hull_meV_per_atom": 280, "magnetic_order": "none"}, "notes_on_the_results": {"notes": ["Every transition is moved up by 0.87 eV, which makes the least direct gap 5.27 eV, as in HSE06. That is also its band gap, to within 0.02 eV.", "The transition across r²SCAN+rVV10's least direct gap, at the zone-boundary point k = (0.5, 0, 0.5), is weak: its Kane energy 2|p|²/m is 0.73 eV, as a mean over polarisations. The first transition at that point whose mean Kane energy is 1 eV or more lies 0.21 eV higher.", "Some polarisation reaches 1 per μm at 5.27 eV, and at 5.45 eV all of them do, a spread of 0.18 eV. The first polarisation lies at 40° from c and the last at 31° from b, 89° apart.", "Up to 12 eV, the mean ε₂, smoothed by 0.1 eV, has peaks of 4.7 at 6.2 eV and 2.6 at 7.2 eV.", "The onsets share the error of HSE06's gap. In our tests on crystals other than halides to which it gave 4 to 6 eV, HSE06 missed 14 measured band gaps by 0.4 eV on average, nearly always too narrow, and 28 edges of absorption by as much, either way."]}, "run_times": {"this_property": ["HSE06 single point with band energies (79 atoms, 12 k-points, bands at 6 k-points): 39 s on 32 vCPUs (AMD EPYC).", "r²SCAN+rVV10 single point with independent-particle optics (79 atoms, 24 k-points, 324 bands, k·p interpolation between the k-points): 90 s on 16 vCPUs (AMD EPYC).", "r²SCAN+rVV10 single point with independent-particle optics (79 atoms, 24 k-points, 1 k-point for the optics, 118 empty bands): 59 s on 16 vCPUs (AMD EPYC).", "Together these used 61 vCPU-minutes."]}}